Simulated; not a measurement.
{"series": "Gases in amorphous HfO₂", "what_changes": "the gas", "about": "These values are gathered from the members' own records, and the series may have further members that aren't given here. A pair of members is compared in the methods that have both. The methods disagree on it if two put it in opposite orders, each by more than any stated margin, and it's otherwise too close to tell if one is within that margin. Signs are counted likewise. A percentage is null where the mean size is within the margin. Agreement between methods doesn't show that they're right.", "quantities": [{"quantity": "the energy of solution at the lowest site, above the free gas, in eV", "methods_and_checks": ["Plane-wave PAW DFT in VASP 6.6.1, at Γ, as medians over up to five periodic amorphous cells of about 100 to 150 atoms, each with one whole, neutral molecule or atom of the gas. The cells were quenched by a learned potential, or built by bond switching with an assumed chemistry, and then relaxed by DFT. A learned potential proposed the sites and paths, with N₂ standing in for O₂ and NO, and r²SCAN+rVV10 converged those that decide. The other methods are single points at its structures, and r²SCAN alone lacks long-range dispersion. There is no zero-point or thermal term. Only the whole gas is followed. One that reacts with a film may be held more tightly, or pass through in another form, which these values leave out. r²SCAN+rVV10's medians, with zero-point energy, were compared with measurements by marks that were set beforehand. For He, Ne, H₂, O₂, Ar and N₂ in plain, melt-quenched amorphous SiO₂ they're 0.07 eV from silica glass's heats of solution on average, and five bind too strongly. That passes the mark of 0.1 eV, but is 64% of their mean size, so it shows little more than that they're small. SiO₂ of ordinary density that was built by bond switching does the same. No other member was checked."], "members": [{"member": "He", "note": "In 5 of 5 cells, r²SCAN+rVV10 gives 0.39, 0.59, 0.07, 0.19 and 0.21.", "r²SCAN+rVV10": 0.21, "rev-vdW-DF2": 0.27, "PBE0-D3(BJ)": 0.21, "r²SCAN": 0.28}, {"member": "Ne", "note": "In 5 of 5 cells, r²SCAN+rVV10 gives 0.66, 0.97, 0.05, 0.35 and 0.31. Doubts: a relaxation is unfinished.", "r²SCAN+rVV10": 0.35, "rev-vdW-DF2": 0.55, "PBE0-D3(BJ)": 0.56, "r²SCAN": 0.52}, {"member": "Ar", "note": "In 5 of 5 cells, r²SCAN+rVV10 gives 1.58, 2.12, 0.77, 1.58 and 1.42.", "r²SCAN+rVV10": 1.58, "rev-vdW-DF2": 1.72, "PBE0-D3(BJ)": 1.65, "r²SCAN": 1.93}, {"member": "Kr", "note": "In 5 of 5 cells, r²SCAN+rVV10 gives 2.26, 2.59, 1.28, 2.22 and 2.06.", "r²SCAN+rVV10": 2.22, "rev-vdW-DF2": 2.28, "PBE0-D3(BJ)": 2.13, "r²SCAN": 2.66}, {"member": "H₂", "note": "In 5 of 5 cells, r²SCAN+rVV10 gives 0.36, 0.58, -0.05, 0.11 and 0.21. Doubts: the gas sometimes reacted with the film in the learned potential.", "r²SCAN+rVV10": 0.21, "rev-vdW-DF2": 0.32, "PBE0-D3(BJ)": 0.13, "r²SCAN": 0.34}, {"member": "H₂O", "note": "In 5 of 5 cells, r²SCAN+rVV10 gives -0.39, -0.38, -1.33, -0.90 and -0.59. Doubts: the gas often reacted with the film in the learned potential.", "r²SCAN+rVV10": -0.59, "rev-vdW-DF2": -0.34, "PBE0-D3(BJ)": -0.5, "r²SCAN": -0.3}, {"member": "N₂", "note": "In 5 of 5 cells, r²SCAN+rVV10 gives 1.63, 1.86, 0.48, 1.18 and 1.33. Doubts: the gas sometimes reacted with the film in the learned potential.", "r²SCAN+rVV10": 1.33, "rev-vdW-DF2": 1.47, "PBE0-D3(BJ)": 1.51, "r²SCAN": 1.73}, {"member": "O₂", "note": "In 5 of 5 cells, r²SCAN+rVV10 gives 1.16, 1.73, 0.34, 1.04 and 0.86. Doubts: the gas is partly an ion; spin has passed to the film.", "r²SCAN+rVV10": 1.04, "rev-vdW-DF2": 1.12, "PBE0-D3(BJ)": 1.61, "r²SCAN": 1.42}], "agreement": {"margin": 0.05, "all methods but r²SCAN": {"on_each_member's_sign": {"agree": 8, "disagree": 0}, "on_each_pair's_order": {"agree": 25, "disagree": 1, "too_close_to_tell": 2}}, "all methods": {"on_each_member's_sign": {"agree": 8, "disagree": 0}, "on_each_pair's_order": {"agree": 25, "disagree": 2, "too_close_to_tell": 1}}, "rev-vdW-DF2 against r²SCAN+rVV10": {"on_each_member's_sign": {"agree": 8, "disagree": 0}, "on_each_pair's_order": {"agree": 27, "disagree": 0, "too_close_to_tell": 1}, "mean_difference": 0.13, "mean_absolute_difference_as_percent_of_the_mean_size": 13.8, "mean_absolute_difference_in_changes_between_members_as_percent_of_their_mean_size": 7.3}, "PBE0-D3(BJ) against r²SCAN+rVV10": {"on_each_member's_sign": {"agree": 8, "disagree": 0}, "on_each_pair's_order": {"agree": 25, "disagree": 1, "too_close_to_tell": 2}, "mean_difference": 0.119, "mean_absolute_difference_as_percent_of_the_mean_size": 17.1, "mean_absolute_difference_in_changes_between_members_as_percent_of_their_mean_size": 21.7}, "r²SCAN against r²SCAN+rVV10": {"on_each_member's_sign": {"agree": 8, "disagree": 0}, "on_each_pair's_order": {"agree": 27, "disagree": 0, "too_close_to_tell": 1}, "mean_difference": 0.279, "mean_absolute_difference_as_percent_of_the_mean_size": 29.6, "mean_absolute_difference_in_changes_between_members_as_percent_of_their_mean_size": 15.1}}}, {"quantity": "the barrier to permeation, which is the highest energy on the lowest endless path minus the free gas's, in eV", "methods_and_checks": ["Plane-wave PAW DFT in VASP 6.6.1, at Γ, as medians over up to five periodic amorphous cells of about 100 to 150 atoms, each with one whole, neutral molecule or atom of the gas. The cells were quenched by a learned potential, or built by bond switching with an assumed chemistry, and then relaxed by DFT. A learned potential proposed the sites and paths, with N₂ standing in for O₂ and NO, and r²SCAN+rVV10 converged those that decide. The other methods are single points at its structures, and r²SCAN alone lacks long-range dispersion. There is no zero-point or thermal term. Only the whole gas is followed. One that reacts with a film may be held more tightly, or pass through in another form, which these values leave out. r²SCAN+rVV10's medians, with zero-point energy, were compared with measurements by marks that were set beforehand. Plain, melt-quenched amorphous SiO₂ passes, against silica glass. For He, Ne, H₂, O₂, Ar and N₂ the barriers to diffusion are off by 0.11 eV (14%) on average, and the permeabilities, at 200 to 1,000 °C, by a factor of 5. With Kr too, the permeabilities' activation energies are off by 0.16 eV (19%). Ar's barriers are too high, and O₂'s and N₂'s too low. SiO₂ of ordinary density that was built by bond switching is too open: its permeabilities are about 30 times too high, and their activation energies just miss their mark of 25%. A looser set of four barriers to diffusion, whose real films may differ from these cells, is off by 44%, and misses its mark of 35%. He's in amorphous ZrSiO₄ is within 1%, and water's is too low by under 10% in SiO₂ and by about a quarter in porous SiCOH, but H₂'s in hydrogenated carbon is six times too high. Against membranes that probably have pores or defects, with no mark, the activation energies of He and H₂ in SiC:H are six to eight times too high, and in the most methylated SiCOH, He's is about 20% too high and CO₂'s a third of the measured one. So a deposited film may pass a gas far more easily than these cells do. No other member was checked."], "members": [{"member": "He", "note": "In 5 of 5 cells, r²SCAN+rVV10 gives 2.25, 2.18, 1.46, 1.97 and 1.27.", "r²SCAN+rVV10": 1.97, "rev-vdW-DF2": 2.14, "PBE0-D3(BJ)": 1.85, "r²SCAN": 2.01}, {"member": "Ne", "note": "In 5 of 5 cells, r²SCAN+rVV10 gives 3.68, 2.94, 2.88, 2.50 and 2.04. Doubts: a lower path may have been missed; a relaxation is unfinished.", "r²SCAN+rVV10": 2.88, "rev-vdW-DF2": 3.09, "PBE0-D3(BJ)": 3.06, "r²SCAN": 3.05}, {"member": "Ar", "note": "In 5 of 5 cells, r²SCAN+rVV10 gives 6.86, 5.35, 5.17, 5.18 and 4.18. Doubts: a lower path may have been missed.", "r²SCAN+rVV10": 5.18, "rev-vdW-DF2": 5.27, "PBE0-D3(BJ)": 5.35, "r²SCAN": 5.54}, {"member": "Kr", "note": "In 5 of 5 cells, r²SCAN+rVV10 gives 7.33, 6.42, 6.56, 6.31 and 5.91. Doubts: a lower path may have been missed; a cell's value is only a lower bound; a cell's value may be too low.", "r²SCAN+rVV10": 6.42, "rev-vdW-DF2": 6.41, "PBE0-D3(BJ)": 6.32, "r²SCAN": 6.86}, {"member": "H₂", "note": "In 5 of 5 cells, r²SCAN+rVV10 gives 2.51, 2.53, 1.57, 1.94 and 1.26. Doubts: the gas sometimes reacted with the film in DFT; in DFT the gas reacts on its path; a lower path may have been missed.", "r²SCAN+rVV10": 1.94, "rev-vdW-DF2": 2.01, "PBE0-D3(BJ)": 1.82, "r²SCAN": 2.06}, {"member": "N₂", "note": "In 5 of 5 cells, r²SCAN+rVV10 gives 6.20, 4.73, 4.83, 4.71 and 4.06. Doubts: the gas sometimes reacted with the film in DFT; in DFT the gas reacts on its path; a lower path may have been missed; the gas is partly an ion.", "r²SCAN+rVV10": 4.73, "rev-vdW-DF2": 4.84, "PBE0-D3(BJ)": 5.03, "r²SCAN": 5.16}, {"member": "O₂", "note": "In 4 of 5 cells, r²SCAN+rVV10 gives 3.76, 3.19, 4.09 and 2.96. Doubts: the gas often reacted with the film in DFT; the cells with no path may be the higher ones; a lower path may have been missed; the gas is partly an ion; spin has passed to the film.", "r²SCAN+rVV10": 3.48, "rev-vdW-DF2": 3.39, "PBE0-D3(BJ)": 4.17, "r²SCAN": 3.87}], "agreement": {"margin": 0.05, "all methods but r²SCAN": {"on_each_member's_sign": {"agree": 7, "disagree": 0}, "on_each_pair's_order": {"agree": 20, "disagree": 0, "too_close_to_tell": 1}}, "all methods": {"on_each_member's_sign": {"agree": 7, "disagree": 0}, "on_each_pair's_order": {"agree": 20, "disagree": 0, "too_close_to_tell": 1}}, "rev-vdW-DF2 against r²SCAN+rVV10": {"on_each_member's_sign": {"agree": 7, "disagree": 0}, "on_each_pair's_order": {"agree": 20, "disagree": 0, "too_close_to_tell": 1}, "mean_difference": 0.0786, "mean_absolute_difference_as_percent_of_the_mean_size": 2.8, "mean_absolute_difference_in_changes_between_members_as_percent_of_their_mean_size": 6.0}, "PBE0-D3(BJ) against r²SCAN+rVV10": {"on_each_member's_sign": {"agree": 7, "disagree": 0}, "on_each_pair's_order": {"agree": 20, "disagree": 0, "too_close_to_tell": 1}, "mean_difference": 0.143, "mean_absolute_difference_as_percent_of_the_mean_size": 6.3, "mean_absolute_difference_in_changes_between_members_as_percent_of_their_mean_size": 16.4}, "r²SCAN against r²SCAN+rVV10": {"on_each_member's_sign": {"agree": 7, "disagree": 0}, "on_each_pair's_order": {"agree": 20, "disagree": 0, "too_close_to_tell": 1}, "mean_difference": 0.279, "mean_absolute_difference_as_percent_of_the_mean_size": 7.3, "mean_absolute_difference_in_changes_between_members_as_percent_of_their_mean_size": 9.4}}}, {"quantity": "the barrier to diffusion, which is the highest energy on the lowest endless path minus the lowest site's, in eV", "methods_and_checks": ["Plane-wave PAW DFT in VASP 6.6.1, at Γ, as medians over up to five periodic amorphous cells of about 100 to 150 atoms, each with one whole, neutral molecule or atom of the gas. The cells were quenched by a learned potential, or built by bond switching with an assumed chemistry, and then relaxed by DFT. A learned potential proposed the sites and paths, with N₂ standing in for O₂ and NO, and r²SCAN+rVV10 converged those that decide. The other methods are single points at its structures, and r²SCAN alone lacks long-range dispersion. There is no zero-point or thermal term. Only the whole gas is followed. One that reacts with a film may be held more tightly, or pass through in another form, which these values leave out. r²SCAN+rVV10's medians, with zero-point energy, were compared with measurements by marks that were set beforehand. Plain, melt-quenched amorphous SiO₂ passes, against silica glass. For He, Ne, H₂, O₂, Ar and N₂ the barriers to diffusion are off by 0.11 eV (14%) on average, and the permeabilities, at 200 to 1,000 °C, by a factor of 5. With Kr too, the permeabilities' activation energies are off by 0.16 eV (19%). Ar's barriers are too high, and O₂'s and N₂'s too low. SiO₂ of ordinary density that was built by bond switching is too open: its permeabilities are about 30 times too high, and their activation energies just miss their mark of 25%. A looser set of four barriers to diffusion, whose real films may differ from these cells, is off by 44%, and misses its mark of 35%. He's in amorphous ZrSiO₄ is within 1%, and water's is too low by under 10% in SiO₂ and by about a quarter in porous SiCOH, but H₂'s in hydrogenated carbon is six times too high. Against membranes that probably have pores or defects, with no mark, the activation energies of He and H₂ in SiC:H are six to eight times too high, and in the most methylated SiCOH, He's is about 20% too high and CO₂'s a third of the measured one. So a deposited film may pass a gas far more easily than these cells do. No other member was checked."], "members": [{"member": "He", "note": "In 5 of 5 cells, r²SCAN+rVV10 gives 1.86, 1.59, 1.39, 1.78 and 1.05.", "r²SCAN+rVV10": 1.59, "rev-vdW-DF2": 1.57, "PBE0-D3(BJ)": 1.58, "r²SCAN": 1.59}, {"member": "Ne", "note": "In 5 of 5 cells, r²SCAN+rVV10 gives 3.01, 1.97, 2.84, 2.14 and 1.73. Doubts: a lower path may have been missed; a relaxation is unfinished.", "r²SCAN+rVV10": 2.14, "rev-vdW-DF2": 2.2, "PBE0-D3(BJ)": 2.14, "r²SCAN": 2.14}, {"member": "Ar", "note": "In 5 of 5 cells, r²SCAN+rVV10 gives 5.28, 3.22, 4.39, 3.60 and 2.76. Doubts: a lower path may have been missed.", "r²SCAN+rVV10": 3.6, "rev-vdW-DF2": 3.53, "PBE0-D3(BJ)": 3.51, "r²SCAN": 3.58}, {"member": "Kr", "note": "In 5 of 5 cells, r²SCAN+rVV10 gives 5.07, 3.83, 5.28, 4.09 and 3.85. Doubts: a lower path may have been missed; a cell's value is only a lower bound; a cell's value may be too low.", "r²SCAN+rVV10": 4.09, "rev-vdW-DF2": 4.05, "PBE0-D3(BJ)": 4.2, "r²SCAN": 4.06}, {"member": "H₂", "note": "In 5 of 5 cells, r²SCAN+rVV10 gives 2.15, 1.94, 1.62, 1.83 and 1.06. Doubts: the gas sometimes reacted with the film in DFT; in DFT the gas reacts on its path; a lower path may have been missed.", "r²SCAN+rVV10": 1.83, "rev-vdW-DF2": 1.78, "PBE0-D3(BJ)": 1.76, "r²SCAN": 1.82}, {"member": "N₂", "note": "In 5 of 5 cells, r²SCAN+rVV10 gives 4.57, 2.87, 4.35, 3.53 and 2.73. Doubts: the gas sometimes reacted with the film in DFT; in DFT the gas reacts on its path; a lower path may have been missed; the gas is partly an ion.", "r²SCAN+rVV10": 3.53, "rev-vdW-DF2": 3.58, "PBE0-D3(BJ)": 3.33, "r²SCAN": 3.49}, {"member": "O₂", "note": "In 4 of 5 cells, r²SCAN+rVV10 gives 2.04, 2.86, 3.05 and 2.11. Doubts: the gas often reacted with the film in DFT; the cells with no path may be the higher ones; a lower path may have been missed; the gas is partly an ion; spin has passed to the film.", "r²SCAN+rVV10": 2.48, "rev-vdW-DF2": 2.32, "PBE0-D3(BJ)": 2.86, "r²SCAN": 2.47}], "agreement": {"margin": 0.05, "all methods but r²SCAN": {"on_each_member's_sign": {"agree": 7, "disagree": 0}, "on_each_pair's_order": {"agree": 20, "disagree": 0, "too_close_to_tell": 1}}, "all methods": {"on_each_member's_sign": {"agree": 7, "disagree": 0}, "on_each_pair's_order": {"agree": 20, "disagree": 0, "too_close_to_tell": 1}}, "rev-vdW-DF2 against r²SCAN+rVV10": {"on_each_member's_sign": {"agree": 7, "disagree": 0}, "on_each_pair's_order": {"agree": 20, "disagree": 0, "too_close_to_tell": 1}, "mean_difference": -0.0329, "mean_absolute_difference_as_percent_of_the_mean_size": 2.3, "mean_absolute_difference_in_changes_between_members_as_percent_of_their_mean_size": 7.5}, "PBE0-D3(BJ) against r²SCAN+rVV10": {"on_each_member's_sign": {"agree": 7, "disagree": 0}, "on_each_pair's_order": {"agree": 21, "disagree": 0}, "mean_difference": 0.0171, "mean_absolute_difference_as_percent_of_the_mean_size": 4.5, "mean_absolute_difference_in_changes_between_members_as_percent_of_their_mean_size": 17.8}, "r²SCAN against r²SCAN+rVV10": {"on_each_member's_sign": {"agree": 7, "disagree": 0}, "on_each_pair's_order": {"agree": 21, "disagree": 0}, "mean_difference": -0.0157, "mean_absolute_difference_as_percent_of_the_mean_size": 0.6, "mean_absolute_difference_in_changes_between_members_as_percent_of_their_mean_size": 1.5}}}]}